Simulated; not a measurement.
{"formula": "Tl2PbTa2O7", "space_group": "I4/mmm", "property": "orbital make-up of the electronic states", "method": {"name": "r²SCAN, with Löwdin's projections of the states", "program": "our DFT code", "known_error": "In our tests on 61 crystals, our DFT code and VASP agreed within 0.05 eV on a centre and 1 point on a share nine times in ten, but another choice of orbitals often changes a share by 10 to 60% of itself, and typically moves a centre by 0.1 eV, or by 0.3 for an early metal's d and 0.7 for a metal's p."}, "notes": ["Our DFT code projects the states on free atoms' orbitals, made orthogonal by Löwdin's method, and our own script averages over energy, so counts and shares are approximate.", "A shell's centre is the mean energy of the middle 80% of its filled states, over all its element's atoms, and its marks are the means around their 10% and 90% points. Its count includes its share of the bonds, so a formally empty shell has one too.", "What a shell has below the lowest energy that is counted, as in the 2s bands of N, O and F, is left out, so its count can be short.", "Energies are from the valence-band top, and states are counted down to −12 eV, or −17 for Tl 6s and Pb 6s. A shell may have gaps between its marks, so its centre is a mean and needn't be a level. Weight in a distant band can pull a mark far out, and the centre too.", "The shares of the highest filled and the lowest empty state are means over any states that are degenerate with them. Those within 0.3 eV can differ, since a flatter band nearby can outweigh that state.", "The rest of the states lies in shells that aren't named, such as most elements' outer s, or in no orbital, as between the atoms. Most metals' empty p shells aren't projected on, so their neighbours' counts and shares take in part of that weight.", "These states are calculated without spin–orbit coupling, which would split Pb 6p, Ta 5d and Tl 6p.", "The remaining notes are on the crystal's structure and ground state.", "The gap in r²SCAN is typically 20 to 30% too narrow, by our tests."], "values": {"filled_shells": {"Tl 6s": {"electrons_per_atom": 1.8, "centre_eV": -3.41, "lower_mark_eV": -5.6, "upper_mark_eV": -0.7}, "Tl 6p": {"electrons_per_atom": 0.6, "centre_eV": -3.44, "lower_mark_eV": -5.6, "upper_mark_eV": -1.3}, "Pb 6s": {"electrons_per_atom": 1.9, "centre_eV": -5.67, "lower_mark_eV": -7.5, "upper_mark_eV": -1.1}, "Pb 6p": {"electrons_per_atom": 0.8, "centre_eV": -3.62, "lower_mark_eV": -5.4, "upper_mark_eV": -1.6}, "Ta 5d": {"electrons_per_atom": 2.3, "centre_eV": -4.22, "lower_mark_eV": -6.1, "upper_mark_eV": -2.1}, "O 2p": {"electrons_per_atom": 4.9, "centre_eV": -2.68, "lower_mark_eV": -5.3, "upper_mark_eV": -0.8}}, "shares_within_0.3_eV_of_the_valence_band_top_percent": {"O 2p": 71, "Tl 6s": 22, "Pb 6s": 2, "Tl 6p": 2, "Ta 5d": 1, "the rest": 2}, "shares_within_0.3_eV_of_the_conduction_band_bottom_percent": {"Ta 5d": 96, "O 2p": 3, "the rest": 1}, "shares_of_the_highest_filled_state_percent": {"O 2p": 72, "Tl 6s": 19, "Pb 6s": 5, "Tl 6p": 2, "Ta 5d": 1, "the rest": 2}, "shares_of_the_lowest_empty_state_percent": {"Ta 5d": 100}}, "structure": {"cell": {"a": 3.977, "c": 23.219}, "sites": [["Tl", "4e", 0, 0, 0.1951], ["Pb", "2a", 0, 0, 0], ["Ta", "4e", 0, 0, 0.4081], ["O", "2b", 0, 0, 0.5], ["O", "4e", 0, 0, 0.3281], ["O", "8g", 0, 0.5, 0.0843]], "relaxed_in": "r²SCAN", "starting_structure": "a calculated one, made by putting other elements into a structure from the Materials Project or the Crystallography Open Database and relaxing it with the learned potential PET-OMat"}, "ground_state": {"method": "r²SCAN", "program": "our DFT code", "energy_above_hull_meV_per_atom": 20, "magnetic_order": "none"}, "run_times": {"this_property": ["Our DFT code, r²SCAN single point with density of states (12 atoms, 7×7×7 k-mesh, 14×14×14 k-mesh for the density of states): 22 s on 16 vCPUs (Intel Xeon)."]}}